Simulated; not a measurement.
{"material": "Fm-3m YH₂(111) on P6₄22 TaSi₂(0001)", "family": "joints between two conductors", "design": {"substrate": "TaSi2", "film": "YH2", "fit": 1}, "method": "One abrupt interface between two stoichiometric slabs in vacuum, at 0 K, with the film strained to the substrate. Indices are on the axes of each space group's standard setting. Each crystal was relaxed beforehand in r²SCAN+rVV10 in VASP. The learned potential PET-MAD ranked its faces and endings, and with D3 chose the arrangement, and but for magnetic metals and some other magnets set the film's thinning and inner displacements and each slab's far face, which DFT holds as they are. r²SCAN+rVV10 in our DFT code (PAW, 480 eV, dipole correction) relaxed up to 6 Å on each side of the interface, and the same atoms of each slab alone, for up to three pairs of endings. The values are those of the pair with the highest work of separation less the cost of its two cuts, which is the potential's less what the bare slabs gain in DFT.", "check_against_measurements": {"summary": "The works were compared with published values for 30 pairs. The 6 pairs of solid elements, whose values rest on estimated surface energies, were 0.27 J/m² off (root mean square), but the 24 of a metal on a carbide, nitride or boride, mostly measured as liquid drops and then raised by 28% (the median by which the solid metals' calculated surface energies exceed their liquids' measured surface tensions), were 1.3 J/m² too high on average, and their differences hardly beat predicting none (1.15 against 1.26 J/m²). The work functions of 41 faces, nearly all of elements, were 0.31 eV off, and 0.11 eV too low on average. Works between other compounds, and the distance, are unchecked. About a fifth of the library was added after this comparison: most of its magnets, ordered alloys and semimetals, every crystal of over 24 atoms, and those with Pr, Nd or a noble gas.", "properties": {"work of separation": {"bar": "missed, with an error in a change of 1.18 J/m², against a bar of 0.45 and 1.44 for predicting no change", "least_change_taken_as_resolved": "1.45 J/m²"}, "contact potential": {"bar": "missed, with an error in a change of 0.41 eV, against a bar of 0.30 and 0.82 for predicting no change", "least_change_taken_as_resolved": "0.45 eV"}}}, "warnings": ["Nothing tests how far the two crystals would react in time, or whether this interface could be grown. Other faces, endings or oxygen contents can give very different values."], "caution": "Some of these results are doubtful; see the notes after them.", "substrate": {"formula": "TaSi2", "space_group": "P6_422", "lattice_lengths_A": [4.767, 4.767, 6.553], "face": "(0001)", "cells_in_the_ending": 1, "outer_planes_before_relaxing": "TaSi₂, TaSi₂ at 2.2 Å", "on_the_relaxed_bare_face": "each element's outermost atom lies at a depth of 0.0 Å for Si and 0.2 Å for Ta", "bare_work_function_eV": 4.25}, "film": {"formula": "YH2", "space_group": "Fm-3m", "lattice_lengths_A": [5.192, 5.192, 5.192], "face": "(111)", "cells_in_the_ending": 1, "outer_planes_before_relaxing": "H, Y at 0.7 Å, H at 1.5 Å, H at 3.0 Å", "on_the_relaxed_bare_face": "each element's outermost atom lies at a depth of 0.0 Å for H and 1.0 Å for Y", "note": "The lattice lengths are the unstrained crystal's, and the bare levels the strained film's.", "bare_work_function_eV": 2.98}, "fit": "7 cells of YH₂(111) on 4 of TaSi₂(0001), with [12-3] along [11-20], in 78.7 Å² and 156 atoms; the film is strained by −1.8% and −1.8% in the plane and +0.8% along its normal", "values": {"work_of_separation_J_per_m2": 2.39, "shortest_distance_across_A": 1.93, "contact_potential_eV": -1.27}, "standard_errors": {}, "definitions": {"work_of_separation_J_per_m2": "The energy to part the interface into two relaxed slabs, with the film still strained.", "shortest_distance_across_A": "The shortest distance between an atom of the substrate and one of the film.", "contact_potential_eV": "The film's work function less the substrate's, on the bare faces that join."}, "search": ["the learned potential PET-MAD, with D3's dispersion, relaxed 32 placings, and has a work of separation of 2.66 J/m² for this one", "TaSi₂ ends, before relaxing and in one cell of its face, in TaSi₂, TaSi₂ at 2.2 Å", "YH₂ ends, before relaxing and in one cell of its face, in H, Y at 0.7 Å, H at 1.5 Å, H at 3.0 Å"], "other_endings": [], "bonding": "shortest distance across 1.93 Å (H–Ta, the film's atom first); contacts within 1.17 times their covalent radii and 0.7 Å of both atoms' shortest: H–Ta 3.8 per nm² at 1.93–1.95 Å, Y–Si 16.5 per nm² at 2.75–3.17 Å, Y–Ta 3.8 per nm² at 3.30–3.48 Å", "structure": {"cell_A": [[9.534, 0.0, 0.0], [-4.767, 8.257, 0.0], [0.0, 0.0, 38.4]], "symbols": "Ta Si Si Ta Si Si Ta Si Si Ta Si Si Ta Si Si Ta Si Si Ta Si Si Ta Si Si Ta Si Si Ta Si Si Ta Si Si Ta Si Si Ta Si Si Ta Si Si Ta Si Si Ta Si Si Ta Si Si Ta Si Si Ta Si Si Ta Si Si Ta Si Si Ta Si Si Ta Si Si Ta Si Si H Y H H Y H H Y H H Y H H Y H H Y H H Y H H Y H H Y H H Y H H Y H H Y H H Y H H Y H H Y H H Y H H Y H H Y H H Y H H Y H H Y H H Y H H Y H H Y H H Y H H Y H H Y H H Y H", "substrate_atoms": 72, "positions_from_the_learned_potential_A": [[1.19, 2.06, 7.54], [-1.23, 3.4, 7.43], [3.61, 0.73, 7.43], [2.38, 0.0, 9.63], [2.39, 2.82, 9.63], [-0.0, 1.31, 9.63], [3.58, 2.06, 11.8], [1.24, 3.47, 11.8], [1.14, 0.67, 11.8], [1.19, 2.06, 13.98], [-1.25, 3.47, 13.97], [3.62, 0.66, 14.0], [-2.37, 8.24, 16.23], [2.41, 2.8, 16.13], [0.03, 1.31, 16.18], [3.67, 2.15, 18.29], [1.23, 3.34, 18.26], [1.26, 0.76, 18.51], [-1.19, 6.19, 7.54], [-3.61, 7.53, 7.43], [1.22, 4.86, 7.43], [-0.0, 4.13, 9.63], [0.0, 6.95, 9.63], [-2.38, 5.44, 9.63], [1.19, 6.19, 11.8], [-1.14, 7.59, 11.8], [-1.24, 4.79, 11.8], [-1.19, 6.19, 13.98], [-3.61, 7.61, 14.0], [1.23, 4.78, 13.95], [-0.02, 4.15, 16.14], [-0.03, 6.97, 16.2], [-2.39, 5.44, 16.16], [1.2, 6.07, 18.27], [-1.2, 7.57, 18.64], [-1.23, 4.8, 18.44], [5.96, 2.06, 7.54], [3.54, 3.4, 7.43], [8.37, 0.73, 7.43], [7.15, 0.0, 9.63], [7.15, 2.82, 9.63], [4.77, 1.31, 9.63], [8.34, 2.06, 11.8], [6.01, 3.47, 11.8], [5.91, 0.67, 11.8], [5.95, 2.06, 13.98], [3.5, 3.46, 13.95], [8.41, 0.67, 13.98], [7.13, 0.0, 16.13], [7.18, 2.81, 16.13], [4.78, 1.28, 16.18], [-1.18, 2.06, 18.26], [6.02, 3.52, 18.25], [5.98, 0.66, 18.44], [3.58, 6.19, 7.54], [1.16, 7.53, 7.43], [5.99, 4.86, 7.43], [4.77, 4.13, 9.63], [4.77, 6.95, 9.63], [2.38, 5.44, 9.63], [5.96, 6.19, 11.8], [3.63, 7.59, 11.8], [3.52, 4.79, 11.8], [3.58, 6.19, 13.98], [1.12, 7.59, 13.98], [6.04, 4.81, 13.95], [4.79, 4.12, 16.05], [4.75, 6.96, 16.14], [2.34, 5.44, 16.08], [5.87, 6.24, 18.27], [3.49, 7.54, 18.33], [3.57, 4.85, 18.11], [-0.45, 5.62, 30.97], [0.92, 7.19, 30.02], [-1.13, 7.58, 29.31], [0.92, 7.19, 27.83], [-1.13, 7.59, 27.03], [-0.44, 5.62, 26.26], [-1.12, 7.59, 24.78], [-0.42, 5.63, 24.04], [0.95, 7.22, 23.28], [-0.24, 5.61, 21.81], [0.89, 7.37, 21.05], [-1.11, 7.58, 21.97], [-3.17, 7.98, 30.97], [2.96, 1.29, 30.02], [0.92, 1.69, 29.31], [2.96, 1.3, 27.83], [0.92, 1.69, 27.03], [-3.17, 7.98, 26.26], [0.91, 1.69, 24.77], [-3.18, 7.95, 24.06], [2.93, 1.31, 23.32], [-3.27, 7.81, 21.83], [2.85, 1.16, 21.11], [0.9, 1.7, 21.67], [5.68, 4.44, 30.97], [-2.49, 6.01, 30.02], [5.0, 6.4, 29.31], [-2.49, 6.01, 27.83], [5.0, 6.41, 27.03], [5.68, 4.44, 26.26], [5.0, 6.39, 24.78], [5.67, 4.43, 24.01], [-2.48, 5.98, 23.28], [5.59, 4.44, 21.72], [-2.31, 5.98, 21.05], [5.31, 6.3, 20.11], [-1.13, 2.09, 30.97], [0.24, 3.65, 30.02], [-1.81, 4.05, 29.31], [0.24, 3.66, 27.83], [-1.81, 4.05, 27.03], [-1.13, 2.08, 26.26], [-1.8, 4.05, 24.76], [-1.13, 2.08, 24.03], [0.24, 3.66, 23.24], [-1.12, 2.09, 21.8], [0.2, 3.65, 20.95], [-1.8, 4.02, 21.65], [2.96, 6.8, 30.97], [9.09, 0.11, 30.02], [7.04, 0.51, 29.31], [9.09, 0.12, 27.83], [7.05, 0.51, 27.03], [2.96, 6.8, 26.26], [7.05, 0.51, 24.77], [2.98, 6.78, 24.01], [9.09, 0.11, 23.24], [3.01, 6.73, 21.74], [9.12, 0.15, 20.94], [7.07, 0.54, 21.68], [2.28, 3.26, 30.97], [3.64, 4.83, 30.02], [1.6, 5.23, 29.31], [3.64, 4.83, 27.83], [1.6, 5.23, 27.03], [2.28, 3.26, 26.26], [1.61, 5.24, 24.78], [2.28, 3.29, 24.02], [3.64, 4.84, 23.2], [2.31, 3.35, 21.74], [3.64, 4.84, 20.87], [1.48, 5.55, 20.1], [5.0, 0.91, 30.97], [6.37, 2.47, 30.02], [4.32, 2.87, 29.31], [6.36, 2.48, 27.83], [4.32, 2.87, 27.03], [5.0, 0.9, 26.26], [4.31, 2.88, 24.78], [5.0, 0.93, 24.05], [6.37, 2.48, 23.22], [4.93, 1.08, 21.81], [6.39, 2.45, 20.9], [4.04, 2.63, 20.11]], "relaxed_positions_A": [[1.19, 2.06, 7.54], [-1.23, 3.4, 7.43], [3.61, 0.73, 7.43], [2.38, 0.0, 9.63], [2.39, 2.82, 9.63], [-0.0, 1.31, 9.63], [3.58, 2.06, 11.8], [1.24, 3.47, 11.8], [1.14, 0.67, 11.8], [1.18, 2.06, 13.99], [-1.25, 3.46, 13.97], [3.6, 0.65, 14.02], [-2.38, 8.23, 16.28], [2.4, 2.82, 16.17], [0.01, 1.29, 16.19], [3.67, 2.19, 18.33], [1.18, 3.34, 18.3], [1.27, 0.83, 18.64], [-1.19, 6.19, 7.54], [-3.61, 7.53, 7.43], [1.22, 4.86, 7.43], [-0.0, 4.13, 9.63], [0.0, 6.95, 9.63], [-2.38, 5.44, 9.63], [1.19, 6.19, 11.8], [-1.14, 7.59, 11.8], [-1.24, 4.79, 11.8], [-1.19, 6.19, 13.99], [-3.61, 7.6, 14.02], [1.23, 4.78, 13.97], [-0.03, 4.12, 16.14], [-0.03, 6.95, 16.23], [-2.38, 5.43, 16.2], [1.17, 6.05, 18.31], [-1.22, 7.64, 18.73], [-1.27, 4.74, 18.51], [5.96, 2.06, 7.54], [3.54, 3.4, 7.43], [8.37, 0.73, 7.43], [7.15, 0.0, 9.63], [7.15, 2.82, 9.63], [4.77, 1.31, 9.63], [8.34, 2.06, 11.8], [6.01, 3.47, 11.8], [5.91, 0.67, 11.8], [5.94, 2.06, 13.99], [3.49, 3.46, 13.96], [8.39, 0.65, 14.0], [7.14, -0.01, 16.18], [7.15, 2.81, 16.15], [4.77, 1.28, 16.22], [-1.21, 2.04, 18.26], [6.03, 3.52, 18.27], [5.98, 0.66, 18.48], [3.58, 6.19, 7.54], [1.16, 7.53, 7.43], [5.99, 4.86, 7.43], [4.77, 4.13, 9.63], [4.77, 6.95, 9.63], [2.38, 5.44, 9.63], [5.96, 6.19, 11.8], [3.63, 7.59, 11.8], [3.52, 4.79, 11.8], [3.58, 6.19, 13.98], [1.11, 7.59, 14.0], [6.04, 4.8, 13.96], [4.77, 4.11, 16.07], [4.75, 6.95, 16.18], [2.33, 5.43, 16.12], [5.89, 6.23, 18.31], [3.44, 7.48, 18.46], [3.57, 4.88, 18.14], [-0.42, 5.64, 30.99], [0.94, 7.21, 30.03], [-1.1, 7.6, 29.33], [0.94, 7.21, 27.84], [-1.1, 7.61, 27.04], [-0.42, 5.64, 26.28], [-1.1, 7.6, 24.82], [-0.38, 5.65, 24.07], [0.99, 7.24, 23.3], [-0.2, 5.64, 21.83], [0.92, 7.4, 21.06], [-1.07, 7.62, 22.15], [-3.14, 8.0, 30.99], [2.99, 1.31, 30.03], [0.94, 1.71, 29.33], [2.98, 1.32, 27.84], [0.94, 1.71, 27.04], [-3.14, 8.0, 26.28], [0.94, 1.7, 24.79], [-3.16, 7.95, 24.09], [2.94, 1.34, 23.34], [-3.24, 7.83, 21.85], [2.88, 1.21, 21.15], [0.92, 1.72, 21.72], [5.71, 4.46, 30.99], [-2.46, 6.03, 30.03], [5.03, 6.42, 29.33], [-2.46, 6.03, 27.84], [5.03, 6.43, 27.04], [5.71, 4.46, 26.28], [5.04, 6.4, 24.81], [5.68, 4.45, 24.05], [-2.46, 5.98, 23.29], [5.62, 4.46, 21.76], [-2.25, 6.03, 21.06], [5.34, 6.33, 20.18], [-1.1, 2.1, 30.99], [0.26, 3.67, 30.03], [-1.78, 4.07, 29.33], [0.26, 3.67, 27.84], [-1.78, 4.07, 27.04], [-1.1, 2.1, 26.28], [-1.78, 4.07, 24.78], [-1.11, 2.1, 24.07], [0.26, 3.68, 23.25], [-1.1, 2.11, 21.76], [0.24, 3.67, 20.98], [-1.77, 4.06, 21.66], [2.98, 6.82, 30.99], [9.12, 0.13, 30.03], [7.07, 0.53, 29.33], [9.11, 0.14, 27.84], [7.07, 0.53, 27.04], [2.98, 6.82, 26.28], [7.07, 0.52, 24.79], [3.0, 6.79, 24.07], [9.11, 0.13, 23.26], [3.0, 6.77, 21.78], [9.15, 0.16, 20.99], [7.09, 0.59, 21.7], [2.3, 3.28, 30.99], [3.67, 4.85, 30.03], [1.62, 5.24, 29.33], [3.67, 4.85, 27.84], [1.62, 5.25, 27.04], [2.3, 3.28, 26.28], [1.63, 5.26, 24.81], [2.31, 3.31, 24.07], [3.66, 4.85, 23.2], [2.37, 3.37, 21.76], [3.68, 4.91, 20.88], [1.5, 5.51, 20.15], [5.03, 0.93, 30.99], [6.39, 2.49, 30.03], [4.35, 2.89, 29.33], [6.39, 2.5, 27.84], [4.35, 2.89, 27.04], [5.03, 0.92, 26.28], [4.33, 2.88, 24.8], [5.01, 0.94, 24.08], [6.39, 2.5, 23.23], [4.96, 1.14, 21.82], [6.42, 2.5, 20.91], [4.07, 2.71, 20.14]], "largest_force_eV_per_A": 0.071}, "notes_on_the_results": {"warnings": ["The joined cell has rearranged, moving an atom of H in YH₂ by 1.9 Å, and another search could end elsewhere."]}, "run_times": ["structure search with the learned potential PET-MAD and D3 (156 atoms): 342 s on 16 vCPUs (AMD EPYC).", "r²SCAN+rVV10 relaxation of a slab in our DFT code, 3 runs (72 to 156 atoms): 25 to 166 s each on 16 vCPUs (AMD EPYC, Intel Xeon).", "r²SCAN+rVV10 single point of a slab in our DFT code, 3 runs (72 to 156 atoms): 22 to 291 s each on 16 vCPUs (AMD EPYC, Intel Xeon)."]}